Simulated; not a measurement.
{"formula": "Rb2SbB3O8", "space_group": "P2_1/c", "property": "refractive index and optical absorption", "method": {"name": "r²SCAN by independent particles, moved to HSE06's gap, without excitons, local fields, phonons or spin–orbit coupling", "program": "dft", "known_error": "In our tests on 54 crystals with direct gaps over 1.2 eV, it missed the refractive index measured below the gap by 3% on average, while Abbe numbers were about a quarter too high, and absorption near the edge was often only half the measured."}, "notes": ["If p, d or f levels of Sb form a band edge, spin–orbit coupling mixes them, which can brighten a weak or forbidden transition, though not one that parity forbids, and can shrink the spread between polarisations.", "The remaining notes are on the crystal's structure and ground state.", "The gap in r²SCAN is typically 20 to 30% too narrow, by our tests."], "values": {"refractive_index_at_long_wavelengths": 1.64, "electronic_permittivity": 2.67, "refractive_index_at_589_nm": 1.65, "refractive_index_at_589_nm_by_polarisation": {"along c": 1.63, "along b": 1.65, "perpendicular to the bc plane": 1.68}, "birefringence_at_long_wavelengths": 0.051, "birefringence_at_589_nm": 0.054, "abbe_number": 63, "onset_of_direct_absorption_at_1_per_μm_eV": 5.99, "onset_above_band_gap_eV": 0.32, "onset_of_direct_absorption_at_10_per_μm_eV": 6.6, "direct_absorption_at_589_nm_per_μm": 0, "efficiency_of_an_ideal_solar_cell_0.5_μm_thick_by_direct_absorption_percent": 0.0}, "structure": {"cell": {"a": 5.97, "b": 11.368, "c": 11.376, "beta": 103.67}, "sites": [["Rb", "4e", 0.2103, 0.0995, 0.416], ["Rb", "4e", 0.2504, 0.0977, 0.0175], ["Sb", "4e", 0.3695, 0.6902, 0.7193], ["B", "4e", 0.0989, 0.1666, 0.7073], ["B", "4e", 0.2423, 0.7405, 0.4468], ["B", "4e", 0.3332, 0.5237, 0.2046], ["O", "4e", 0.0155, 0.736, 0.9015], ["O", "4e", 0.0479, 0.6526, 0.7068], ["O", "4e", 0.1507, 0.0499, 0.6631], ["O", "4e", 0.2907, 0.641, 0.1806], ["O", "4e", 0.3094, 0.2276, 0.7701], ["O", "4e", 0.3078, 0.6614, 0.5416], ["O", "4e", 0.4159, 0.7153, 0.8979], ["O", "4e", 0.4506, 0.5175, 0.7403]], "relaxed_in": "r²SCAN", "starting_structure": "a measured one from the Crystallography Open Database"}, "ground_state": {"method": "r²SCAN", "program": "dft", "energy_above_hull_meV_per_atom": 0, "magnetic_order": "none"}, "notes_on_the_results": {"notes": ["Every transition is moved up by 1.17 eV, which makes the least direct gap 5.75 eV, as in HSE06. The band gap in HSE06 is 5.67 eV, and without phonons nothing is absorbed between the two.", "The transition across r²SCAN's least direct gap, at Γ, is weak: its Kane energy 2|p|²/m is 0.09 eV, as a mean over polarisations. That is summed over the 2 transitions within about 0.03 eV of the lowest. The first transition at that point whose mean Kane energy is 1 eV or more lies 1.06 eV higher.", "Some polarisation reaches 1 per μm at 5.91 eV, and at 6.18 eV all of them do, a spread of 0.26 eV. The first polarisation lies along b and the last perpendicular to the ab plane, 90° apart.", "Up to 13 eV, the mean ε₂, smoothed by 0.1 eV, has peaks of 1.4 at 7.2 eV and 2.8 at 12.0 eV.", "The onsets share the error of HSE06's gap. In our tests on crystals other than halides to which it gave 4 to 6 eV, HSE06 missed 14 measured band gaps by 0.4 eV on average, nearly always too narrow, and 28 edges of absorption by as much, either way."]}, "run_times": {"this_property": ["HSE06 single point with band energies (56 atoms, 8 k-points, bands at 4 k-points): 43 s on 32 vCPUs (AMD EPYC).", "r²SCAN single point with independent-particle optics (56 atoms, 24 k-points, 12-point k-mesh for the optics, 342 bands, k·p interpolation between the k-points): 62 s on 16 vCPUs (AMD EPYC).", "r²SCAN single point with independent-particle optics (56 atoms, 24 k-points, 1 k-point for the optics, 103 empty bands): 40 s on 16 vCPUs (AMD EPYC).", "Together these used 50 vCPU-minutes."]}}